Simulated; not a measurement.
{"formula": "Na2CdThS4", "space_group": "P2/m", "property": "band gap", "method": {"name": "HSE06, without phonons or spin–orbit coupling, but for the values that name the coupling", "program": "dft", "known_error": "In our tests on 150 semiconductors to which it gave 1 to 4 eV, HSE06 missed the measured gap by 0.3 eV on average, and was up to about 1 eV too narrow in ionic ones."}, "notes": ["The change that spin–orbit coupling makes to the gap is from HSE06 made self-consistent with it.", "Coordinates of k are in the reciprocal axes of the conventional cell."], "values": {"band_gap_eV": 2.92, "gap_type": "indirect", "valence_top_at": "zone-boundary point k = (0, 0.5, 0)", "conduction_bottom_at": "Γ", "least_direct_gap_eV": 3.04, "least_direct_gap_at": "zone-boundary point k = (0.5, 0, −0.5)", "band_gap_with_spin_orbit_eV": 2.92, "least_direct_gap_with_spin_orbit_eV": 3.04}, "structure": {"cell": {"a": 6.818, "b": 4.068, "c": 7.103, "beta": 109.7}, "sites": [["Na", "1a", 0, 0, 0], ["Na", "1e", 0.5, 0.5, 0], ["Cd", "1f", 0, 0.5, 0.5], ["Th", "1g", 0.5, 0, 0.5], ["S", "2m", 0.2372, 0, 0.7246], ["S", "2n", 0.2606, 0.5, 0.2603]], "relaxed_in": "r²SCAN", "starting_structure": "a calculated one from the Alexandria database"}, "ground_state": {"method": "r²SCAN", "program": "dft", "energy_above_hull_meV_per_atom": 41, "band_gap_eV": 2.48, "band_gap_with_spin_orbit_eV": 2.47, "magnetic_order": "none"}, "run_times": {"this_property": ["HSE06 single point with band energies, 2 runs (8 atoms): 10 s (24 k-points, bands at 1 k-point) and 13 s (54 k-points, bands at 7 k-points) on 16 vCPUs (Intel Xeon).", "HSE06+SOC single point with band energies (8 atoms, 24 k-points, bands at 1 k-point): 55 s on 16 vCPUs (Intel Xeon).", "Together these used 21 vCPU-minutes."]}}